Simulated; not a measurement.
{"formula": "Fe4CoRhSi2", "space_group": "P-4m2", "property": "plasma frequency and Fermi velocity", "method": {"name": "r²SCAN", "program": "The DFT code and BoltzTraP2 26.3.1", "known_error": "In our tests on 28 metals, its plasma frequencies missed the measured ones by 13% in the median and were mostly too high, most of all in the magnets Fe and FeSn, at 1.7 and 2.6 times the measured."}, "notes": ["BoltzTraP2 interpolated the bands from 220 irreducible k-points. The sums over the Fermi surface are at 300 K, without spin–orbit coupling. The plasma frequency is Drude's, unscreened. All electrons are taken to have one mean free path λ, which isn't calculated. Correlations that make electrons heavier are left out.", "These are the figures of the magnetic order that is given, and can change much with that order.", "The remaining notes are on the crystal's structure and ground state.", "r²SCAN puts the magnetic metals Cr, Fe and Co too low in energy beside many of their compounds, so one that has been made can seem unstable, most of all where that element is among its competing phases.", "r²SCAN can give a metal moments that are too large, or that the real one lacks, and can choose the wrong order."], "structure": {"cell": {"a": 3.996, "c": 5.708}, "sites": [["Fe", "1a", 0, 0, 0], ["Fe", "1c", 0.5, 0.5, 0.5], ["Fe", "2g", 0, 0.5, 0.2356], ["Co", "1b", 0.5, 0.5, 0], ["Rh", "1d", 0, 0, 0.5], ["Si", "2g", 0, 0.5, 0.7565]], "relaxed_in": "r²SCAN", "starting_structure": "a calculated one from the Open Quantum Materials Database"}, "values": {"plasma_frequency_eV": 4.37, "rms_fermi_velocity_1e5_m_per_s": 4.31, "resistivity_times_mean_free_path_1e-16_ohm_m2": 13.5, "lowest_plasma_frequency_eV": 4.36, "highest_plasma_frequency_eV": 4.4, "resistivity_times_mean_free_path_along_best_axis_1e-16_ohm_m2": 13.3, "resistivity_times_mean_free_path_along_worst_axis_1e-16_ohm_m2": 13.9, "spin_polarisation_of_current_percent": 88}, "ground_state": {"method": "r²SCAN", "program": "dft", "energy_above_hull_meV_per_atom": 38, "magnetic_order": "ferromagnetic"}, "notes_on_the_results": {"notes": ["The plasma frequency is 4.36 eV in the ab plane and 4.40 along c, with a root mean square of 4.37.", "The resistivity times λ is 13.3 × 10⁻¹⁶ Ω m² in the ab plane and 13.9 along c, with a harmonic mean of 13.5.", "The mean plasma frequency is 4.24 eV for the majority spin and 1.08 eV for the minority spin, which add in squares. In these sums the two spins have 0.25 and 0.20 states per eV and atom, with root-mean-square velocities of 5.63 and 1.58 × 10⁵ m/s. With one relaxation time, the current's spin polarisation is 88%, in favour of the majority spin."]}, "run_times": {"this_property": ["r²SCAN single point with band energies, 3 runs (8 atoms, 972 k-points, spin-polarised): from 18 s (bands at 90 k-points) to 28 s (bands at 320 k-points) on 16 vCPUs (AMD EPYC), summing to 69 s.", "BoltzTraP2, band interpolation and Boltzmann transport, 2 runs (8 atoms, 11 bands): 14 s (220 irreducible k-points) and 15 s (90 irreducible k-points) on 4 vCPUs (AMD EPYC).", "Together these used 20 vCPU-minutes."]}}